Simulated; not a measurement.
{"formula": "Ca2AgGa2", "space_group": "P4/mbm", "property": "optical response and colour of a metal", "method": {"name": "r²SCAN", "program": "dft", "known_error": "In our tests on 21 metals, its reflectance near 633 nm missed the measured one by 4 percentage points in the median, but by 19 to 28 in copper, TiN and AuAl₂, and in an earlier test by 38 in VN."}, "notes": ["The spectrum is that of independent particles, without local fields or spin–orbit coupling. The free electrons' damping isn't calculated, but taken as 0.1 eV. The transitions between bands are smeared by 0.1 eV, and their lifetimes, which would smooth peaks and dips, are left out.", "A reflectance is a flat surface's at normal incidence, and the colour is that of its mirror reflection in daylight. They and ε are means over polarisations. The film is free-standing and has that mean ε, and the sunlight is AM1.5G. The sphere is far smaller than the wavelength, and a value for a range is a mean over photon energy.", "r²SCAN puts the filled d bands of Ag too high, so any transitions from them begin too low, in a true metal by some tenths of an eV.", "The lowest plasmon is taken as the first energy at which ε₁ rises through zero with an ε₂ under 2, or under 5 if that zero is sharp. The strongest peak of energy loss can lie far higher. Over 8 eV ε₁ often grazes zero, so the plasmon can be many eV wide, and another zero could have counted. Its energy hasn't been tested against measurement."], "structure": {"cell": {"a": 7.138, "c": 4.601}, "sites": [["Ca", "4g", 0.1734, 0.6734, 0], ["Ag", "2b", 0, 0, 0.5], ["Ga", "4h", 0.3734, 0.8734, 0.5]], "relaxed_in": "r²SCAN", "starting_structure": "a calculated one from the Alexandria database"}, "values": {"unscreened_plasma_energy_of_free_electrons_eV": 3.65, "least_unscreened_plasma_energy_over_polarisations_eV": 3.59, "polarisation_of_plasmon_and_onset": "none, as they are those of the mean ε", "lowest_plasmon_eV": 11.6, "interband_onset_eV": null, "reflectance_percent": {"450 nm": 62, "550 nm": 64, "633 nm": 69, "650 nm": 69}, "permittivity_at_633_nm": {"ε1": -13, "ε2": 12}, "interband_ε2": {"0.5 eV": 58, "0.75 eV": 58, "1 eV": 46, "1.25 eV": 35, "1.5 eV": 21, "2 eV": 11, "3 eV": 4.1, "5 eV": 5.2}, "plasmonic_quality_−ε1/ε2_at_633_nm": 1.1, "colour_CIELAB": {"L*": 84, "a*": 2, "b*": 3, "C*": 4}, "sunlight_absorbed_by_an_opaque_piece_percent": 34, "daylight_through_a_10_nm_film_percent": 40, "width_of_hyperbolic_range_eV": 0.0, "absorption_of_a_small_sphere_in_water_um2_per_um3": {"400 to 700 nm": 32, "700 to 1350 nm": 4.4}, "mean_interband_ε2_from_800_to_2500_nm": 44}, "ground_state": {"method": "r²SCAN", "program": "dft", "energy_above_hull_meV_per_atom": 94, "magnetic_order": "none"}, "notes_on_the_results": {"notes": ["The free electrons' plasma energy is 3.65 eV (3.7 across c and 3.6 along c). The mean ε₁ first rises through zero at 3.55 eV, but with an ε₂ of 5.1 that is too damped to count as a plasmon. The lowest zero that is sharp, or has little loss, is the plasmon at 11.60 eV.", "Up to 8 eV, the mean ε₂ of the transitions between bands has a local peak of 5.9 at 3.9 eV. It is already over 1 at 0.3 eV, the lowest energy that is looked at, so no onset is given. A clear window, in which it stays under 1 just above the plasmon, is looked for only where the plasmon lies under 5 eV.", "At 633 nm, by axis, ε is −18 + 14i across c and −4.4 + 9.1i along c. Depending on the polarisation, it reflects 77% across c and 53% along c, a contrast of 24 points.", "Between 0.5 and 5 eV, a small sphere of it in water absorbs with its most prominent peak at 3.00 eV, where its cross-section for each volume is 84 μm² per μm³ and ε is −3.6 + 3.0i for the polarisation that absorbs most. The sphere's plasmon needs ε₁ near −3.5 and a small ε₂.", "From 3.05 eV to 5.40 eV, ε₁ is negative for one polarisation and positive for another, and that is the widest of several such stretches. But to count as hyperbolic it has to be larger in size than ε₂ in both, and no such range is 0.05 eV wide. Within that stretch it comes nearest at 3.92 eV, where ε is −2.7 + 4.9i across c and 4.5 + 8.0i along c."]}, "run_times": {"this_property": ["r²SCAN single point with independent-particle optics (10 atoms, 250 k-points, 152 bands, k·p interpolation between the k-points): 2.2 min on 4 vCPUs (Intel Xeon)."]}}